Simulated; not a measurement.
{"series": "Core levels after a step on several surfaces: AlHMe₂ monomer dissociates at its bond to H", "what_changes": "the surface", "about": "These values are gathered from the members' own records, and the series may have further members that aren't given here. A pair of members is compared in the methods that have both. The methods disagree on it if two put it in opposite orders, each by more than any stated margin, and it's otherwise too close to tell if one is within that margin. Signs are counted likewise. A percentage is null where the mean size is within the margin. Agreement between methods doesn't show that they're right.", "quantities": [{"quantity": "Al 2p3/2 binding energy from the Fermi level, in eV", "methods_and_checks": ["Plane-wave PAW DFT in VASP 6.6.1, as the difference of total energies with and without a core hole, corrected on a surface for the hole's periodic images. Each functional takes the same structure, which r²SCAN+rVV10 in our DFT code relaxed, mostly from a learned potential's proposal. Each element's binding energies are tied to one measured line, so the functionals' agreement on their size shows little, and it's their changes between members that test them. The runs have a frozen core, and on our test molecules r²SCAN's 2p shifts of Al, Si, P and S were on average 6 to 7% larger than all-electron PySCF's, by up to 0.6 eV, and some metals' were off by as large a share or more. A small shift whose initial- and final-state parts nearly cancel can be off by a larger one. A member with unlike atoms of an element gives the sort that its note names. Unless the quantity names an element, that atom can be of another element from one member to the next, as the one that binds comes first. Outside metals each face has its own zero, its vacuum level, so a change of binding energy between faces includes that of their potentials, and spectra wouldn't show it as it stands. Members can differ in their site and coverage, and their own records have the known errors."], "members": [{"member": "bare Al(111)", "note": "2p3/2 of Al in C2H6Al, bonded to 2 C, and to 2 Al of the surface; its sort is unchecked against measurements", "r²SCAN": 72.33, "RPBE": 72.38, "PBEsol": 72.41}, {"member": "bare Co(0001)", "note": "2p3/2 of Al in C2H6Al, bonded to 2 C, and to 3 Co of the surface; its sort is unchecked against measurements", "r²SCAN": 72.31, "RPBE": 72.34, "PBEsol": 72.31}, {"member": "bare Cu(111)", "note": "2p3/2 of Al in C2H6Al, bonded to 2 C, and to 3 Cu of the surface; its sort is unchecked against measurements", "r²SCAN": 72.46, "RPBE": 72.52, "PBEsol": 72.5}, {"member": "bare Ir(111)", "note": "2p3/2 of Al in C2H6Al, bonded to 2 C, and to 3 Ir of the surface; its own record has a doubt; its sort is unchecked against measurements", "r²SCAN": 72.57, "RPBE": 72.62, "PBEsol": 72.58}, {"member": "bare Mo(110)", "note": "2p3/2 of Al in C2H6Al, bonded to 2 C, and to 3 Mo of the surface; its sort is unchecked against measurements", "r²SCAN": 72.24, "RPBE": 72.3, "PBEsol": 72.3}, {"member": "bare W(110)", "note": "2p3/2 of Al in C2H6Al, bonded to 2 C, and to 4 W of the surface; its sort is unchecked against measurements", "r²SCAN": 72.24, "RPBE": 72.31, "PBEsol": 72.31}], "agreement": {"margin": 0.1, "all methods": {"on_each_member's_sign": {"agree": 6, "disagree": 0}, "on_each_pair's_order": {"agree": 7, "disagree": 0, "too_close_to_tell": 8}}, "RPBE against r²SCAN": {"on_each_member's_sign": {"agree": 6, "disagree": 0}, "on_each_pair's_order": {"agree": 8, "disagree": 0, "too_close_to_tell": 7}, "mean_difference": 0.0533, "mean_absolute_difference_as_percent_of_the_mean_size": 0.1, "mean_absolute_difference_in_changes_between_members_as_percent_of_their_mean_size": 10.3}, "PBEsol against r²SCAN": {"on_each_member's_sign": {"agree": 6, "disagree": 0}, "on_each_pair's_order": {"agree": 7, "disagree": 0, "too_close_to_tell": 8}, "mean_difference": 0.0433, "mean_absolute_difference_as_percent_of_the_mean_size": 0.1, "mean_absolute_difference_in_changes_between_members_as_percent_of_their_mean_size": 25.8}}}, {"quantity": "C 1s binding energy from the Fermi level, in eV", "methods_and_checks": ["Plane-wave PAW DFT in VASP 6.6.1, as the difference of total energies with and without a core hole, corrected on a surface for the hole's periodic images. Each functional takes the same structure, which r²SCAN+rVV10 in our DFT code relaxed, mostly from a learned potential's proposal. Each element's binding energies are tied to one measured line, so the functionals' agreement on their size shows little, and it's their changes between members that test them. The runs have a frozen core, and on our test molecules r²SCAN's 2p shifts of Al, Si, P and S were on average 6 to 7% larger than all-electron PySCF's, by up to 0.6 eV, and some metals' were off by as large a share or more. A small shift whose initial- and final-state parts nearly cancel can be off by a larger one. A member with unlike atoms of an element gives the sort that its note names. Unless the quantity names an element, that atom can be of another element from one member to the next, as the one that binds comes first. Outside metals each face has its own zero, its vacuum level, so a change of binding energy between faces includes that of their potentials, and spectra wouldn't show it as it stands. Members can differ in their site and coverage, and their own records have the known errors."], "members": [{"member": "bare Al(111)", "note": "1s of C in C2H6Al, bonded to 3 H and Al; its sort is unchecked against measurements", "r²SCAN": 283.31, "RPBE": 283.38, "PBEsol": 283.43}, {"member": "bare Co(0001)", "note": "1s of C in C2H6Al, bonded to 3 H and Al; the mean of 1 at 283.20 and 1 at 283.04 in r²SCAN; its sort is unchecked against measurements", "r²SCAN": 283.12, "RPBE": 283.21, "PBEsol": 283.2}, {"member": "bare Cu(111)", "note": "1s of C in C2H6Al, bonded to 3 H and Al; its sort is unchecked against measurements", "r²SCAN": 283.01, "RPBE": 283.11, "PBEsol": 283.08}, {"member": "bare Ir(111)", "note": "1s of C in C2H6Al, bonded to 3 H and Al, and to Ir of the surface; its own record has a doubt; its sort is unchecked against measurements", "r²SCAN": 283.59, "RPBE": 283.68, "PBEsol": 283.69}, {"member": "bare Mo(110)", "note": "1s of C in C2H6Al, bonded to 3 H and Al, and to Mo of the surface; its sort is unchecked against measurements", "r²SCAN": 283.36, "RPBE": 283.43, "PBEsol": 283.46}, {"member": "bare W(110)", "note": "1s of C in C2H6Al, bonded to 3 H and Al, and to W of the surface; its sort is unchecked against measurements", "r²SCAN": 283.37, "RPBE": 283.45, "PBEsol": 283.49}], "agreement": {"margin": 0.1, "all methods": {"on_each_member's_sign": {"agree": 6, "disagree": 0}, "on_each_pair's_order": {"agree": 11, "disagree": 0, "too_close_to_tell": 4}}, "RPBE against r²SCAN": {"on_each_member's_sign": {"agree": 6, "disagree": 0}, "on_each_pair's_order": {"agree": 11, "disagree": 0, "too_close_to_tell": 4}, "mean_difference": 0.0833, "mean_absolute_difference_as_percent_of_the_mean_size": 0.0, "mean_absolute_difference_in_changes_between_members_as_percent_of_their_mean_size": 5.9}, "PBEsol against r²SCAN": {"on_each_member's_sign": {"agree": 6, "disagree": 0}, "on_each_pair's_order": {"agree": 12, "disagree": 0, "too_close_to_tell": 3}, "mean_difference": 0.0983, "mean_absolute_difference_as_percent_of_the_mean_size": 0.0, "mean_absolute_difference_in_changes_between_members_as_percent_of_their_mean_size": 10.0}}}, {"quantity": "shift from the substrate's own line, of a surface atom that the species has changed, in eV", "methods_and_checks": ["Plane-wave PAW DFT in VASP 6.6.1, as the difference of total energies with and without a core hole, corrected on a surface for the hole's periodic images. Each functional takes the same structure, which r²SCAN+rVV10 in our DFT code relaxed, mostly from a learned potential's proposal. Each element's binding energies are tied to one measured line, so the functionals' agreement on their size shows little, and it's their changes between members that test them. The runs have a frozen core, and on our test molecules r²SCAN's 2p shifts of Al, Si, P and S were on average 6 to 7% larger than all-electron PySCF's, by up to 0.6 eV, and some metals' were off by as large a share or more. A small shift whose initial- and final-state parts nearly cancel can be off by a larger one. A member with unlike atoms of an element gives the sort that its note names. Unless the quantity names an element, that atom can be of another element from one member to the next, as the one that binds comes first. Outside metals each face has its own zero, its vacuum level, so a change of binding energy between faces includes that of their potentials, and spectra wouldn't show it as it stands. Members can differ in their site and coverage, and their own records have the known errors."], "members": [{"member": "bare Al(111)", "note": "2p3/2 of surface Al bonded to 9 Al, and to Al of the species; its sort is unchecked against measurements", "r²SCAN": -0.19, "RPBE": -0.13, "PBEsol": -0.11}, {"member": "bare Co(0001)", "note": "2p3/2 of surface Co bonded to 9 Co, and to Al of the species; its own record has a doubt; its sort is unchecked against measurements", "r²SCAN": -0.06, "RPBE": -0.13, "PBEsol": -0.14}, {"member": "bare Cu(111)", "note": "2p3/2 of surface Cu bonded to 9 Cu, and to Al of the species; its sort is unchecked against measurements", "r²SCAN": -0.12, "RPBE": -0.12, "PBEsol": -0.12}, {"member": "bare Ir(111)", "note": "4f7/2 of surface Ir bonded to 9 Ir, and to C and Al of the species; its own record has a doubt; its sort is unchecked against measurements", "r²SCAN": -0.23, "RPBE": -0.24, "PBEsol": -0.25}, {"member": "bare Mo(110)", "note": "3d5/2 of surface Mo bonded to 10 Mo, and to C and Al of the species; its sort is unchecked against measurements", "r²SCAN": 0.03, "RPBE": -0.01, "PBEsol": -0.01}, {"member": "bare W(110)", "note": "4f7/2 of surface W bonded to 10 W, and to C and Al of the species; its sort is unchecked against measurements", "r²SCAN": -0.13, "RPBE": -0.13, "PBEsol": -0.12}], "agreement": {"margin": 0.1, "all methods": {"on_each_member's_sign": {"agree": 4, "disagree": 0, "too_close_to_tell": 2}, "on_each_pair's_order": {"agree": 5, "disagree": 0, "too_close_to_tell": 10}}, "RPBE against r²SCAN": {"on_each_member's_sign": {"agree": 4, "disagree": 0, "too_close_to_tell": 2}, "on_each_pair's_order": {"agree": 6, "disagree": 0, "too_close_to_tell": 9}, "mean_difference": -0.01, "mean_absolute_difference_as_percent_of_the_mean_size": 23.7, "mean_absolute_difference_in_changes_between_members_as_percent_of_their_mean_size": 45.9}, "PBEsol against r²SCAN": {"on_each_member's_sign": {"agree": 4, "disagree": 0, "too_close_to_tell": 2}, "on_each_pair's_order": {"agree": 5, "disagree": 0, "too_close_to_tell": 10}, "mean_difference": -0.00833, "mean_absolute_difference_as_percent_of_the_mean_size": 30.3, "mean_absolute_difference_in_changes_between_members_as_percent_of_their_mean_size": 57.1}}}]}